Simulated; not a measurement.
{"formula": "C18H14AuCl2PS", "space_group": "P-1", "property": "band gap", "method": {"name": "HSE06, without phonons or spin–orbit coupling, but for the values that name the coupling", "program": "dft", "known_error": ""}, "notes": ["HSE06's band edges were sought on its k-mesh, at points where the ground state's bands lie at or near their edges, and where its own levels pointed to a narrower gap. So a place that symmetry doesn't fix is usually taken from those bands, and is only rough.", "The change that spin–orbit coupling makes to the gap is from HSE06 made self-consistent with it.", "Coordinates of k are in the reciprocal axes of the conventional cell."], "structure": {"cell": {"a": 7.953, "b": 9.09, "c": 12.416, "alpha": 98.8, "beta": 102.9, "gamma": 89.2}, "sites": [["Au", "2i", 0.1464, 0.1403, 0.1863], ["C", "2i", 0.1125, 0.3384, 0.6122], ["C", "2i", 0.1202, 0.2735, 0.7081], ["C", "2i", 0.119, 0.8087, 0.1605], ["C", "2i", 0.131, 0.6602, 0.1136], ["C", "2i", 0.1684, 0.9264, 0.1118], ["C", "2i", 0.1917, 0.628, 0.0164], ["C", "2i", 0.2115, 0.8639, 0.4072], ["C", "2i", 0.2303, 0.8916, 0.015], ["C", "2i", 0.2352, 0.9879, 0.4907], ["C", "2i", 0.2394, 0.441, 0.6107], ["C", "2i", 0.2407, 0.7432, 0.9675], ["C", "2i", 0.2563, 0.3098, 0.8018], ["C", "2i", 0.3157, 0.7395, 0.4198], ["C", "2i", 0.3599, 0.9863, 0.5886], ["C", "2i", 0.3732, 0.4788, 0.7041], ["C", "2i", 0.3819, 0.4127, 0.7993], ["C", "2i", 0.4392, 0.7389, 0.5182], ["C", "2i", 0.4592, 0.8611, 0.6028], ["P", "2i", 0.0406, 0.858, 0.2846], ["H", "2i", 0.0079, 0.3106, 0.5392], ["H", "2i", 0.0934, 0.5708, 0.1527], ["H", "2i", 0.157, 0.0851, 0.4782], ["H", "2i", 0.2001, 0.513, 0.9794], ["H", "2i", 0.2317, 0.4914, 0.5362], ["H", "2i", 0.263, 0.2585, 0.8761], ["H", "2i", 0.2701, 0.979, 0.9753], ["H", "2i", 0.2874, 0.7188, 0.8911], ["H", "2i", 0.299, 0.6436, 0.3542], ["H", "2i", 0.3796, 0.083, 0.6534], ["H", "2i", 0.4719, 0.56, 0.7042], ["H", "2i", 0.487, 0.4423, 0.8716], ["H", "2i", 0.4461, 0.1414, 0.3199], ["H", "2i", 0.5218, 0.644, 0.5294], ["S", "2i", 0.0603, 0.9363, 0.7278], ["Cl", "2i", 0.1281, 0.3801, 0.2919], ["Cl", "2i", 0.342, 0.2354, 0.0989]], "relaxed_in": "r²SCAN+rVV10", "starting_structure": "a measured one from the Crystallography Open Database"}, "values": {"band_gap_eV": 3.54, "gap_type": "indirect, but nearly direct", "valence_top_at": "Γ", "conduction_bottom_at": "near k = (0.25, 0.11, 0.33)", "least_direct_gap_eV": 3.56, "least_direct_gap_at": "Γ", "band_gap_with_spin_orbit_eV": 3.57, "least_direct_gap_with_spin_orbit_eV": 3.59}, "ground_state": {"method": "r²SCAN+rVV10", "program": "dft", "energy_above_hull_meV_per_atom": 168, "band_gap_eV": 2.69, "band_gap_with_spin_orbit_eV": 2.71, "magnetic_order": "none"}, "run_times": {"this_property": ["HSE06 single point with band energies, 2 runs (74 atoms): 46 s (6 k-points, bands at 1 k-point) and 48 s (8 k-points, bands at 6 k-points) on 32 vCPUs (Intel Xeon).", "HSE06+SOC single point with band energies (74 atoms, 6 k-points, bands at 1 k-point): 2.8 min on 32 vCPUs (Intel Xeon).", "Together these used 2.3 vCPU-hours."]}}